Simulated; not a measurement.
{"formula": "K3IBr6", "space_group": "P2_1/c", "property": "electric field gradients and quadrupole couplings", "method": {"name": "r²SCAN+rVV10", "program": "dft", "known_error": "In our tests on 74 crystals, 83 quadrupole couplings of various elements lay typically 10% from the measured ones, and within 25% four times in five, though small ones can be far off."}, "notes": ["The gradients are for atoms at rest. Vzz is the tensor's principal value of largest size. A coupling is the size of eQVzz/h, for the isotope's tabulated quadrupole moment Q (Stone, IAEA, INDC(NDS)-0833, 2021). A site's number counts its element's sites in the structure's order.", "Spin–orbit coupling is left out, which can move the gradients at and beside I. In our tests it moved some heavy elements' by next to nothing, and Bi's in Bi₂Se₃ by over half.", "The remaining notes are on the crystal's structure and ground state.", "The gap of a halide in r²SCAN+rVV10 is typically 25 to 35% too narrow, by our tests.", "With spin–orbit coupling a gap in r²SCAN+rVV10 is usually too narrow, so it needn't be nearer the real one than the gap without."], "values": {"sites": {"K1": {"Vzz_1e21_V_per_m2": -2.25, "asymmetry": 0.23, "isotope": "39K", "quadrupole_coupling_size_MHz": 3.29, "highest_NQR_line_MHz": 1.66}, "K2": {"Vzz_1e21_V_per_m2": 1.5, "asymmetry": 0.37, "isotope": "39K", "quadrupole_coupling_size_MHz": 2.18, "highest_NQR_line_MHz": 1.12}, "I": {"Vzz_1e21_V_per_m2": -154, "asymmetry": 0.08, "isotope": "127I", "quadrupole_coupling_size_MHz": 2567, "highest_NQR_line_MHz": 769}, "Br1": {"Vzz_1e21_V_per_m2": 50.0, "asymmetry": 0.13, "Vzz_axis": "towards a neighbouring I", "isotope": "79Br", "quadrupole_coupling_size_MHz": 373, "highest_NQR_line_MHz": 187}, "Br2": {"Vzz_1e21_V_per_m2": 2.36, "asymmetry": 0.37, "Vzz_axis": "at 78° to its shortest bond (to K)", "isotope": "79Br", "quadrupole_coupling_size_MHz": 17.6, "highest_NQR_line_MHz": 9.02}, "Br3": {"Vzz_1e21_V_per_m2": 47.6, "asymmetry": 0.04, "Vzz_axis": "towards a neighbouring I", "isotope": "79Br", "quadrupole_coupling_size_MHz": 355, "highest_NQR_line_MHz": 178}}}, "structure": {"cell": {"a": 5.067, "b": 8.655, "c": 16.903, "beta": 102.72}, "sites": [["K", "2a", 0, 0, 0], ["K", "4e", 0.1641, 0.1819, 0.7217], ["I", "2d", 0.5, 0, 0.5], ["Br", "4e", 0.0796, 0.1427, 0.3994], ["Br", "4e", 0.2788, 0.539, 0.6905], ["Br", "4e", 0.417, 0.7298, 0.4167]], "relaxed_in": "r²SCAN+rVV10", "starting_structure": "a calculated one from the Alexandria database"}, "ground_state": {"method": "r²SCAN+rVV10", "program": "dft", "energy_above_hull_meV_per_atom": 48, "magnetic_order": "none"}, "notes_on_the_results": {"notes": ["By Löwdin's projections, Br1's p orbital along the axis of Vzz holds 1.48 electrons, and the two across it 1.96 each on average; Br2's p orbital along the axis of Vzz holds 1.89 electrons, and the two across it 1.93 each on average; Br3's p orbital along the axis of Vzz holds 1.49 electrons, and the two across it 1.95 each on average. These counts move charge from anions to cations, so they compare only between sites with like neighbours, and to about 0.03 electron. In our tests such counts followed large changes of a gradient, but not always those of about 10%."]}, "run_times": {"this_property": ["r²SCAN+rVV10 single point with electric field gradients (20 atoms, 60 k-points): 36 s on 16 vCPUs (Intel Xeon).", "r²SCAN+rVV10 single point (20 atoms, 60 k-points): 32 s on 16 vCPUs (Intel Xeon).", "Together these used 18 vCPU-minutes."]}}